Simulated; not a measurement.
{"formula": "GdCl4", "space_group": "C2/m", "property": "band gap", "method": {"name": "HSE06, without phonons or spin–orbit coupling", "program": "dft", "known_error": "In our tests on ten ionic halides to which it gave 4 to 6 eV, HSE06 was 1.1 to 2.6 eV narrower than the measured band gap."}, "notes": ["HSE06 with spin–orbit coupling isn't set up here for magnets.", "Coordinates of k are in the reciprocal axes of the conventional cell.", "The remaining notes are on the crystal's structure and ground state.", "r²SCAN+rVV10 can choose the wrong magnetic order, or give one to a crystal that really has none."], "caution": "The crystal's structure or ground state is in some doubt; see the notes after the results.", "values": {"band_gap_eV": 4.68, "gap_type": "indirect, but nearly direct", "valence_top_at": "zone-boundary point k = (0, 0, 0.5)", "conduction_bottom_at": "zone-boundary point k = (0.5, 0.5, 0)", "least_direct_gap_eV": 4.7, "least_direct_gap_at": "zone-boundary point k = (0, 0, 0.5)", "band_gap_with_spin_orbit_eV": null}, "structure": {"cell": {"a": 7.242, "b": 12.464, "c": 6.887, "beta": 99.69}, "sites": [["Gd", "4g", 0, 0.1697, 0], ["Cl", "4i", 0.0556, 0, 0.7748], ["Cl", "4i", 0.3911, 0, 0.5731], ["Cl", "8j", 0.1816, 0.2826, 0.7597]], "relaxed_in": "r²SCAN+rVV10", "starting_structure": "a calculated one from the Open Quantum Materials Database"}, "ground_state": {"method": "r²SCAN+rVV10", "program": "dft", "energy_above_hull_meV_per_atom": 81, "band_gap_eV": 3.19, "magnetic_order": "antiferromagnetic"}, "notes_on_the_results": {"notes": ["The remaining notes are on the crystal's structure and ground state.", "The crystal's relaxation moved far from the starting structure."]}, "run_times": {"this_property": ["HSE06 single point with band energies (10 atoms, 3×3×3 k-mesh, bands at 7 k-points, spin-polarised): 34 s on 16 vCPUs (AMD EPYC)."]}}